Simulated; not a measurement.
{"formula": "LaRh2Zn9", "space_group": "I4_1/amd", "property": "plasma frequency and Fermi velocity", "method": {"name": "r²SCAN", "program": "The DFT code and BoltzTraP2 26.3.1", "known_error": "In our tests on 28 metals, its plasma frequencies missed the measured ones by 13% in the median and were mostly too high, most of all in the magnets Fe and FeSn, at 1.7 and 2.6 times the measured."}, "notes": ["BoltzTraP2 interpolated the bands from 943 irreducible k-points. The sums over the Fermi surface are at 300 K, without spin–orbit coupling. The plasma frequency is Drude's, unscreened. All electrons are taken to have one mean free path λ, which isn't calculated. Correlations that make electrons heavier are left out."], "structure": {"origin_choice": 2, "cell": {"a": 10.478, "c": 6.911}, "sites": [["La", "4a", 0, 0.75, 0.125], ["Rh", "8d", 0, 0, 0.5], ["Zn", "4b", 0, 0.25, 0.375], ["Zn", "32i", 0.1228, 0.0427, 0.1854]], "relaxed_in": "r²SCAN", "starting_structure": "a calculated one from the Alexandria database"}, "values": {"plasma_frequency_eV": 3.29, "rms_fermi_velocity_1e5_m_per_s": 3.93, "resistivity_times_mean_free_path_1e-16_ohm_m2": 19.3, "lowest_plasma_frequency_eV": 3.16, "highest_plasma_frequency_eV": 3.36, "resistivity_times_mean_free_path_along_best_axis_1e-16_ohm_m2": 18.4, "resistivity_times_mean_free_path_along_worst_axis_1e-16_ohm_m2": 21.5}, "ground_state": {"method": "r²SCAN", "program": "dft", "energy_above_hull_meV_per_atom": 10, "magnetic_order": "none"}, "notes_on_the_results": {"notes": ["The plasma frequency is 3.36 eV in the ab plane and 3.16 along c, with a root mean square of 3.29. On their own k-mesh, these sums have 0.42 states per eV and atom at the Fermi level.", "The resistivity times λ is 18.4 × 10⁻¹⁶ Ω m² in the ab plane and 21.5 along c, with a harmonic mean of 19.3."]}, "run_times": {"this_property": ["r²SCAN single point with band energies, 9 runs (24 atoms, 160 k-points): from 26 s (bands at 36 k-points) to 2.8 min (bands at 943 k-points) on 16 vCPUs (Intel Xeon), summing to 14 min.", "BoltzTraP2, band interpolation and Boltzmann transport, 5 runs (24 atoms): from 2 s (8 bands, 36 irreducible k-points) to 6 s (9 bands, 943 irreducible k-points) on 4 vCPUs (AMD EPYC), summing to 18 s.", "Together these used 3.6 vCPU-hours."]}}